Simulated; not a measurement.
{"formula": "Ba3FeNb2O9", "space_group": "C2/m", "property": "magnetic ground state among collinear orders", "method": {"name": "r²SCAN+U (U = 2.5 eV on Fe)", "program": "dft", "known_error": "On oxides and halides with a U in our tests, it told rightly whether a magnet has a net moment or is an antiferromagnet in 158 of 184, missed measured ordered moments by 0.3 μB on average, and gave an order to 10 of 11 that really have none. Its competing phases and elements may have used one too. Put on one zero, their energies agreed within 0.13 meV per atom in nine of ten, but about one magnetic run in fifty ended in another state."}, "notes": ["The moments are spins alone, and a site's is that within a sphere whose radius is about 0.4 of its atom's shortest bond.", "A label such as O4 counts that element's sites, in the structure's order.", "In our tests on oxides, the gap in r²SCAN with a U missed measured ones by 0.5 eV on average, and was about as often too wide as too narrow.", "With a U, an order of the d orbitals can distort a crystal far more than it really does."], "caution": "Some of these results are doubtful; see the notes after them.", "structure": {"cell": {"a": 10.094, "b": 5.762, "c": 7.151, "beta": 90.28}, "sites": [["Ba", "2a", 0, 0, 0], ["Ba", "4i", 0.3346, 0, 0.6649], ["Fe", "2c", 0, 0, 0.5], ["Nb", "4i", 0.3333, 0, 0.176], ["O", "2b", 0, 0.5, 0], ["O", "4e", 0.25, 0.25, 0], ["O", "4i", 0.1746, 0, 0.3222], ["O", "8j", 0.0858, 0.2569, 0.6774]], "relaxed_in": "r²SCAN+U (U = 2.5 eV on Fe)", "starting_structure": "a calculated one, made by putting other elements into a structure from the Materials Project or the Crystallography Open Database and relaxing it with the learned potential PET-OMat"}, "values": {"magnetic_order": "antiferromagnetic", "kind_of_order_is_decided_in_this_method": true, "net_moment_μB_per_formula_unit": 0.0, "site_moments_μB": {"Fe": [3.51, -3.51], "O4": [0.03, -0.03]}, "list_of_orders": [{"order": "the ground state's order (spins opposed in all of the Fe–Fe pairs at 5.76 Å, half at 5.81 Å and none at 7.15 Å)", "energy_meV_per_magnetic_atom": -2.1}, {"order": "spins opposed in all of the Fe–Fe pairs at 5.76 Å, half at 5.81 Å and all at 7.15 Å", "energy_meV_per_magnetic_atom": -2.0}, {"order": "spins opposed in none of the Fe–Fe pairs at 5.76 Å, all at 5.81 Å and none at 7.15 Å", "energy_meV_per_magnetic_atom": -0.8}, {"order": "spins opposed in none of the Fe–Fe pairs at 5.76 Å, all at 5.81 Å and all at 7.15 Å", "energy_meV_per_magnetic_atom": -0.5}, {"order": "parallel spins", "energy_meV_per_magnetic_atom": 0}]}, "ground_state": {"method": "r²SCAN+U", "program": "dft", "energy_above_hull_meV_per_atom": 0}, "notes_on_the_results": {"notes": ["By their coarse meshes of k-points, the list's energies can be several meV off.", "The crystal's structure is within 0.1 Å of space group P-3m1.", "The crystal's relaxation began in space group P-3m1 with 15 atoms in the primitive cell, and didn't keep that symmetry.", "The lowest calculated mixture of competing phases rests on the fitted energy of Fe, with which that metal's compounds are usually off by 0.1 eV for each of its atoms, and seldom by over 0.3. Alloys and other metal-rich compounds of Fe are left out in r²SCAN+U, and one of them might lower the mixture.", "Spins are opposed in all of the Fe–Fe pairs at 5.76 Å and in half at 5.81 Å. The spins form alternating (1 −1 0) layers, 5.0 Å apart.", "This is the lowest state found from seven collinear starts. The list's distances and energies, per Fe, are from rougher runs with fewer k-points, on the structure relaxed from parallel spins. With the full k-points, and relaxed only where that promised a gain, this state lies 2.1 meV per Fe below parallel spins. Relaxing this order promised next to no gain, so its structure is the one to which the parallel start relaxed. The list leaves out further states, from −0.5 up.", "The electrons with a U may settle in several states, and this is the lowest that a search found in this cell. The orbitals with a U have less symmetry than the starting structure, and the atoms were free to follow. A run that starts from free atoms' orbitals, with high parallel spins, ends instead in a metal. That lies 37 meV per atom above the lowest state that a search of the orbitals finds, with both on a starting guess that a learned potential had relaxed and DFT hadn't."]}}